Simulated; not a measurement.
{"formula": "NaBa3IrO6", "space_group": "R-3c", "property": "band gap and magnetic moments under pressure", "method": {"name": "r²SCAN, from cells of slightly less and more volume with the shape and atoms relaxed, at 0 K", "program": "dft", "known_error": "In our tests of r²SCAN on nine mostly stiff crystals without moments, the gap's dE/d ln V was on average 1.0 eV from the measured one and its dE/dP 7 meV per GPa, though a soft crystal's error per GPa can be many times that, and those tests say nothing of a magnet's slopes."}, "notes": ["The slopes leave out spin–orbit coupling, which can change them.", "The remaining notes are on the crystal's structure and ground state.", "The magnetic orders were compared without spin–orbit coupling, which is strong on Ir, and can change which is lowest.", "r²SCAN can choose the wrong magnetic order, or give one to a crystal that really has none."], "caution": "Some of these results are doubtful; see the notes after them.", "values": {"gap_slope_with_pressure_meV_per_GPa": -7.0, "gap_slope_with_log_volume_eV": 0.65, "least_direct_gap_slope_with_log_volume_eV": 0.75, "log_moment_slope_with_log_volume": 0.12, "hydrostatic_bulk_modulus_GPa": 93.3}, "structure": {"cell": {"a": 10.143, "c": 11.9}, "sites": [["Na", "6a", 0, 0, 0.25], ["Ba", "18e", 0.3562, 0, 0.25], ["Ir", "6b", 0, 0, 0], ["O", "36f", 0.0169, 0.167, 0.4008]], "relaxed_in": "r²SCAN", "starting_structure": "a measured one from the Crystallography Open Database"}, "ground_state": {"method": "r²SCAN", "program": "dft", "energy_above_hull_meV_per_atom": 0, "band_gap_eV": 0.28, "band_gap_with_spin_orbit_eV": 0.27, "magnetic_order": "antiferromagnetic"}, "notes_on_the_results": {"notes": ["With 1% less and more volume (steps of 0.01 in ln V), and the shape and atoms relaxed, in the same magnetic order, the pressure changes by +0.96 and −0.91 GPa, which is a bulk modulus of 93.3 GPa. Each 1% of volume changes a by 0.30% and c by 0.40%.", "The r²SCAN gap changes by −6 meV when squeezed and by +7 meV when stretched, so dE/d ln V is 0.65 eV and dE/dP is −7.0 meV per GPa.", "The least direct gap changes by −7 meV when squeezed and by +8 meV when stretched, so its dE/d ln V is 0.75 eV and its dE/dP is −8.0 meV per GPa.", "The integral of the spin density's size, which is 0.19 μB per atom, changes by −0.12% when squeezed and by +0.12% when stretched, so d ln m/d ln V is 0.12.", "A slope of under 1 eV in the volume is within the method's error, so even its sign is unsure.", "The remaining notes are on the crystal's structure and ground state.", "In its magnetic order, a distortion strains the crystal by up to 0.8% and shifts atoms by up to 0.05 Å, which is averaged out in the structure that is given.", "The ground state's band edges weren't searched for again with spin–orbit coupling, so its gap with that may be too wide.", "Without a U, the gap in r²SCAN of a compound with moments on an open d shell can be several times too narrow.", "By the formula's charges, its Ir has four 5d electrons, and in an octahedron spin–orbit coupling usually leaves such an ion with no moment (J = 0). So the real crystal may well have no moments on Ir, and no order of them. In our tests K₂OsBr₆ and Ba₂YIrO₆ kept their moments even with the coupling, though both are really non-magnetic (Warzanowski et al., doi:10.1103/PhysRevB.108.125120, 2023; and Hammerath et al., arXiv:1707.06027, 2017)."]}, "run_times": {"this_property": ["r²SCAN relaxation in a fixed cell, 9 runs (88 atoms, 36 k-points, spin-polarised): from 3.5 min (1 step) to 19 min (7 steps) on 16 vCPUs (AMD EPYC), summing to 99 min.", "r²SCAN single point with band energies, 3 runs (88 atoms, 36 k-points, bands at 78 k-points, spin-polarised): 6.1 to 7.8 min each on 16 vCPUs (AMD EPYC), summing to 21 min.", "Together these used 32 vCPU-hours."]}}